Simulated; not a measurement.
{"formula": "CaPtO3", "space_group": "Cmcm", "property": "Raman spectrum", "method": {"name": "harmonic modes at Γ, from force constants, Born charges and Raman tensors by perturbation theory in r²SCAN, with Placzek's formula for a powder's areas at 532 nm and 300 K, off resonance", "program": "The DFT code, with our own scripts for the modes, their symmetries and their areas", "known_error": "In our tests on 40 insulators, half of 110 measured Raman lines were met within 1.4%, and nine in ten within 7%; the line of largest area was the one that is measured strongest in 8 of 10 crystals (whose spectra we took from memory), and no efficiency was set against a measured one."}, "notes": ["Strongest means of largest area. Widths aren't calculated, and a narrow line may stand taller.", "Only a few kinds of bond are examined in naming a mode's motion, so it may also stretch others.", "The values leave out spin–orbit coupling.", "The remaining notes are on the crystal's structure and ground state.", "The measured crystal that matches it was made under high pressure, and may be only metastable at normal pressure.", "In our tests on compounds of Rh, Ir, Pd, Pt or Au with oxygen or a halogen, the gap in r²SCAN was typically 30 to 50% narrower than HSE06's, which may itself be too wide."], "caution": "Some of these results are doubtful; see the notes after them.", "structure": {"cell": {"a": 3.142, "b": 9.892, "c": 7.35}, "sites": [["Ca", "4c", 0, 0.2496, 0.25], ["Pt", "4a", 0, 0, 0], ["O", "4c", 0, 0.9168, 0.25], ["O", "8f", 0, 0.372, 0.5473]], "relaxed_in": "r²SCAN", "starting_structure": "a measured one from the Crystallography Open Database"}, "values": {"lines_allowed_by_symmetry": 12, "strongest_line_cm-1": 573, "strongest_line_percent_of_area": 41, "strongest_line_efficiency_1e-9_per_cm_per_sr": 1200, "total_efficiency_1e-9_per_cm_per_sr": 2900, "lines": [{"frequency_cm-1": 143, "symmetry": "B1g", "area_percent_of_strongest": "<1", "kinetic_energy_and_motion": "Ca 79%, O 21%"}, {"frequency_cm-1": 223, "symmetry": "Ag", "area_percent_of_strongest": 6, "kinetic_energy_and_motion": "Ca 93%"}, {"frequency_cm-1": 267, "symmetry": "B3g", "area_percent_of_strongest": 4, "kinetic_energy_and_motion": "Ca 51%, O 49%"}, {"frequency_cm-1": 285, "symmetry": "B3g", "area_percent_of_strongest": 4, "kinetic_energy_and_motion": "O 51%, Ca 49%"}, {"frequency_cm-1": 331, "symmetry": "B1g", "area_percent_of_strongest": 7, "kinetic_energy_and_motion": "O 80%, Ca 20%"}, {"frequency_cm-1": 336, "symmetry": "Ag", "area_percent_of_strongest": 1, "kinetic_energy_and_motion": "O 99%"}, {"frequency_cm-1": 504, "symmetry": "Ag", "area_percent_of_strongest": 8, "kinetic_energy_and_motion": "O 94%"}, {"frequency_cm-1": 548, "symmetry": "B2g", "area_percent_of_strongest": 11, "kinetic_energy_and_motion": "O 100%; stretches Pt–O"}, {"frequency_cm-1": 550, "symmetry": "B1g", "area_percent_of_strongest": 91, "kinetic_energy_and_motion": "O 100%; stretches Pt–O"}, {"frequency_cm-1": 559, "symmetry": "B3g", "area_percent_of_strongest": 7, "kinetic_energy_and_motion": "O 99%; stretches Pt–O"}, {"frequency_cm-1": 573, "symmetry": "Ag", "area_percent_of_strongest": 100, "kinetic_energy_and_motion": "O 100%; stretches Pt–O"}, {"frequency_cm-1": 671, "symmetry": "B3g", "area_percent_of_strongest": 3, "kinetic_energy_and_motion": "O 100%; stretches Pt–O"}], "optical_modes_by_where_symmetry_allows_them": {"Raman": "4Ag + 3B1g + B2g + 4B3g", "infrared": "5B1u + 5B2u + 3B3u", "neither Raman nor infrared": "2Au"}, "mean_electronic_permittivity": 6.39}, "ground_state": {"method": "r²SCAN", "program": "dft", "energy_above_hull_meV_per_atom": 0, "magnetic_order": "none"}, "notes_on_the_results": {"notes": ["The line at 550 cm⁻¹ is 91% as strong as the strongest, so a small error could make them change places.", "In the vibration at 573 cm⁻¹, with the largest move of an atom taken as 0.1 Å, the first-order changes of length include +0.01 to +0.06 Å for Pt–O (2.01 to 2.05 Å long, and changing most at 2.05) and −0.06 to −0.02 Å for Ca–O (2.28 to 2.50 Å long, and changing most at 2.48).", "For the three strongest lines, the sites with at least 15% of the kinetic energy are: O2 (94%) in the Ag line at 573 cm⁻¹; O2 (99%) in the B1g line at 550 cm⁻¹; O2 (100%) in the B2g line at 548 cm⁻¹. An element's sites are numbered in the structure's order.", "With a least direct gap of only 1.77 eV in r²SCAN, the Raman strengths are rough, and in our test a gap of 1.2 eV gave ZnO the wrong strongest line. They grow fast as a gap narrows, so any error in the gap shows in them, and a laser of 2.33 eV that is near the real gap, or above it, gives other strengths, by resonance.", "A separate calculation of its harmonic spectrum, by frozen waves, found no imaginary mode at its own wavevectors."]}, "run_times": {"this_property": ["r²SCAN DFPT Γ-point phonons, permittivity and Born charges with their ground state (10 atoms, 144 k-points, further k-points of its own for the field's response): 21 s on 16 vCPUs (AMD EPYC).", "r²SCAN DFPT Raman tensors and χ⁽²⁾ with their ground state (10 atoms, 192 k-points, 324-point k-mesh for the density and further k-points of its own for the field's response): 51 s on 16 vCPUs (AMD EPYC).", "Together these used 19 vCPU-minutes."]}}